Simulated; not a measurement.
{"property": "core-level binding energies and their shifts (XPS)", "surface": "bare Mo(110)", "species": "What this step leaves on the surface.", "step": "Dissociative adsorption, on bare Mo(110): WCl₅ dissociates at its bond to Cl", "equation": "WCl₅ → WCl₄* + Cl*", "notation": "A star marks what is bound to the surface.", "molecules": ["WCl₅, tungsten pentachloride"], "structure_from": "r²SCAN+rVV10 in our DFT code relaxed it, after a search with a learned potential. In that functional the step's energy is -7.39 eV, where a negative one is downhill. That doesn't show that the step occurs, and the product may have lower forms.", "series": ["Core levels after a step on several surfaces: WCl₅ dissociates at its bond to Cl, changing the surface", "Core levels after a step on bare Mo(110): MCl₅ dissociates at its bond to Cl, changing the central atom M", "Core levels after a step on bare Mo(110): WCl₅ loses one Cl after another, the first as it arrives from the gas, changing the number of ligands already lost"], "slab": "The slab was cut from the bulk crystal, with 4 atomic layers. The lowest 2 are held at the bulk's places. Here its cell has 64 Mo, W and 5 Cl in all, on 1.12 nm², which makes 0.89 of the added species per nm².", "definition": "A binding energy is the energy that takes one electron out of that atom's core shell, with the other electrons relaxed and the nuclei held, as in the main line of an X-ray photoelectron spectrum (XPS). It counts from the Fermi level. For a shift from a gas, the clean face's work function is added. A shift is this line less the other, so that a positive one is a higher binding energy. Its initial-state part is the change in the depth of the shell's Kohn–Sham level without a hole, and its final-state part is the rest, which is negative where the hole is better screened. Satellites, multiplets and vibrations are left out.", "method": "Plane-wave PAW DFT in VASP 6.6.1, in r²SCAN, RPBE and PBEsol, all on that one structure, with a cutoff of 450 eV, real-space projectors, Gaussian smearing of 0.15 eV, a Γ-centred 3×3 mesh, and the Coulomb kernel cut off across the vacuum. The PAW files are Mo_sv, W_sv_GW and Cl_GW. Each energy is the difference of two self-consistent total energies, with and without the hole (ΔSCF). The hole is spherical and has no spin, and the rest of the core is frozen. The runs have no spin. The electron goes to the Fermi level. Our own classical correction, for a charge and its mirror image with the calculated dipole, takes out the repulsion of the hole's periodic images. Charges are Bader's, from critic2, and count the hole's own. They're only a rough guide to a shift, since a hole makes its atom's basin swell, and the border between two atoms of one element moves easily. So a species' gain of Bader electrons overstates what the hole draws from the slab, most of all where its atom is bonded to the surface. A bond here is a distance within about 0.4 Å of the sum of two covalent radii.", "scale": "The calculation gives only differences, so each functional is made to match one measured line of each element, which no shift depends on: W 4f7/2 at 31.4 eV from the Fermi level in tungsten (as given by the X-Ray Data Booklet); Cl 2p3/2 at 207.39 eV in HCl gas (as given by Beach, 1985); Mo 3d5/2 at 227.9 eV from the Fermi level in molybdenum (as given by the X-Ray Data Booklet).", "known_errors": "Our lab check was on faces of metals, clean and with atoms or small molecules. r²SCAN missed 19 measured shifts of the substrate's own top atoms by 0.07 eV on average, or 20% of their mean size (RPBE by 0.06 eV and PBEsol by 0.06 eV), and by 0.1 at most, and had the right sign in 15 of the 15 of 0.2 eV or more. It missed 34 binding energies by 0.20 eV on average, or 0.05% (RPBE by 0.26 eV and PBEsol by 0.27 eV), and by 0.7 at most. In a change of those from one species or surface to another it missed by 0.29 eV, or 23% of the changes' mean size. That met our own marks. It had no case like this one, with such a species on this sort of substrate, so these values' errors may be larger. A transition metal's own line in a compound is less sure: r²SCAN missed 6 measured shifts of Ti, Cr, Fe and Co between gases by 0.45 eV on average, or 18% (HSE06 by 0.30 eV). The scale of W is set in a metallic crystal, and carries over to other materials less well. On such scales r²SCAN's binding energies of gases were off from measurements by -0.1 to +0.1 eV for Sn, -1.2 to -0.3 eV for Ti, -1.1 to -0.3 eV for Cr, +0.3 to +0.4 eV for Fe and +0.2 to +0.9 eV for Co (at most 0.3%), and no other element was tested. A distance between such a line and another element's has that error too, and shifts between like compounds should be surer. On the molecules by which we chose the PAW files, r²SCAN's shifts differed on average from those of all-electron PySCF, whose whole core relaxes, by 0.07 eV for W (1%; 4 molecules; 0.03 eV in the final-state part alone), 0.09 eV for Cl (3%; 7 molecules; 0.03 eV in the final-state part alone) and 0.17 eV for Mo (3%; 4 molecules; 0.04 eV in the final-state part alone). In tests on Al, Cu or Ru, a line moved by 0.02 eV on average and 0.07 at most with the holes twice as far apart, at the same coverage (6 holes, in PBEsol); by 0.01 eV on average and 0.02 at most with a finer k-mesh (6 holes, in PBEsol); by 0.04 eV on average and 0.14 at most with a cutoff of 600 eV and exact projectors (6 holes, in r²SCAN). At the top of a tall species the holes' distance moved one by 0.11 eV. No thicker slab of a metal was tested. No shift of a surface species from a free molecule was checked against measurements, and such a one also has the error of the face's vacuum level. The lines are for this coverage, and include the field of the species in the other cells. In three PBEsol tests outside metals, a quarter of the coverage moved a line by 0.14 to 0.37 eV, or 14 to 27% of the species' change to the vacuum level. A line also depends on its structure: bonds 0.02 Å shorter moved one molecule's Hf 4f by 0.22 eV.", "substrate": {"about": "Its own lines are of a hole in a supercell of 64 atoms of the bulk crystal, at the slab's calculated lattice. The scales' crystals have lattices of their own, so even a pure metal's line can differ a little from the one that sets its scale.", "binding_energy_eV": {"Mo 3d5/2": {"r²SCAN": 227.9, "RPBE": 227.9, "PBEsol": 227.9}}, "clean_face's_work_function_eV": {"r²SCAN": 4.63, "RPBE": 4.45, "PBEsol": 4.74}, "work_function_with_the_species_in_r²SCAN_eV": 4.45}, "lines": [{"line": "W 4f7/2", "atom": "W1", "which_is": "W in Cl4W, bonded to 4 Cl, and to 3 Mo of the surface", "atoms_like_it_with_itself": 1, "bond_lengths_ang": {"Cl": [2.39, 2.4, 2.54, 2.57], "surface Mo": [2.46, 2.49, 3.16]}, "height_over_the_clean_face's_outermost_heavy_atom_ang": 2.1, "binding_energy_eV": {"r²SCAN": 31.54, "RPBE": 31.57, "PBEsol": 31.58}, "shifts": [{"from": "free WF6's W bonded to 6 F", "eV": {"r²SCAN": -9.7, "RPBE": -9.16, "PBEsol": -8.86}, "initial-state_part_in_r²SCAN_eV": -5.28, "final-state_part_in_r²SCAN_eV": -4.42}], "in_r²SCAN": {"bader_charge_without_and_with_the_hole_e": [0.96, 0.59], "species'_gain_of_bader_electrons_with_the_hole": 1.21, "correction_for_the_hole's_images_already_included_eV": 0.0}}, {"line": "Cl 2p3/2", "atom": "Cl2", "which_is": "Cl, bonded to 3 Mo of the surface", "atoms_like_it_with_itself": 1, "bond_lengths_ang": {"surface Mo": [2.46, 2.57, 2.62]}, "height_over_the_clean_face's_outermost_heavy_atom_ang": 1.9, "binding_energy_eV": {"r²SCAN": 199.3, "RPBE": 199.33, "PBEsol": 199.37}, "shifts": [{"from": "free HCl's Cl bonded to H", "eV": {"r²SCAN": -3.46, "RPBE": -3.62, "PBEsol": -3.28}, "initial-state_part_in_r²SCAN_eV": 0.86, "final-state_part_in_r²SCAN_eV": -4.32}], "in_r²SCAN": {"bader_charge_without_and_with_the_hole_e": [-0.63, -0.11], "species'_gain_of_bader_electrons_with_the_hole": 0.55, "correction_for_the_hole's_images_already_included_eV": 0.0}}, {"line": "Cl 2p3/2", "atom": "Cl3", "which_is": "Cl in Cl4W, bonded to W, and to 3 Mo of the surface", "atoms_like_it_with_itself": 1, "bond_lengths_ang": {"W": [2.57], "surface Mo": [2.53, 2.79, 2.87]}, "height_over_the_clean_face's_outermost_heavy_atom_ang": 2.2, "binding_energy_eV": {"r²SCAN": 199.51, "RPBE": 199.54, "PBEsol": 199.57}, "shifts": [{"from": "free HCl's Cl bonded to H", "eV": {"r²SCAN": -3.24, "RPBE": -3.41, "PBEsol": -3.08}, "initial-state_part_in_r²SCAN_eV": 1.1, "final-state_part_in_r²SCAN_eV": -4.34}], "in_r²SCAN": {"bader_charge_without_and_with_the_hole_e": [-0.64, -0.11], "species'_gain_of_bader_electrons_with_the_hole": 0.63, "correction_for_the_hole's_images_already_included_eV": 0.0}}, {"line": "Cl 2p3/2", "atom": "Cl4", "which_is": "Cl in Cl4W, bonded to W, and to 2 Mo of the surface", "atoms_like_it_with_itself": 1, "bond_lengths_ang": {"W": [2.54], "surface Mo": [2.56, 2.76]}, "height_over_the_clean_face's_outermost_heavy_atom_ang": 2.3, "binding_energy_eV": {"r²SCAN": 199.22, "RPBE": 199.25, "PBEsol": 199.28}, "shifts": [{"from": "free HCl's Cl bonded to H", "eV": {"r²SCAN": -3.53, "RPBE": -3.69, "PBEsol": -3.37}, "initial-state_part_in_r²SCAN_eV": 0.75, "final-state_part_in_r²SCAN_eV": -4.28}], "in_r²SCAN": {"bader_charge_without_and_with_the_hole_e": [-0.63, -0.09], "species'_gain_of_bader_electrons_with_the_hole": 0.64, "correction_for_the_hole's_images_already_included_eV": -0.01}}, {"line": "Cl 2p3/2", "atom": "Cl5", "which_is": "Cl in Cl4W, bonded to W, and to Mo of the surface", "atoms_like_it_with_itself": 2, "bond_lengths_ang": {"W": [2.4], "surface Mo": [2.57]}, "height_over_the_clean_face's_outermost_heavy_atom_ang": 2.7, "binding_energy_eV": {"r²SCAN": 199.04, "RPBE": 199.08, "PBEsol": 199.11}, "shifts": [{"from": "free HCl's Cl bonded to H", "eV": {"r²SCAN": -3.72, "RPBE": -3.87, "PBEsol": -3.55}, "initial-state_part_in_r²SCAN_eV": 0.42, "final-state_part_in_r²SCAN_eV": -4.14}], "in_r²SCAN": {"bader_charge_without_and_with_the_hole_e": [-0.61, -0.06], "species'_gain_of_bader_electrons_with_the_hole": 0.71, "range_of_the_like_atoms'_initial-state_shifts_from_this_one_eV": [0.0, 0.09], "correction_for_the_hole's_images_already_included_eV": -0.01}}, {"line": "Mo 3d5/2", "atom": "Mo6", "which_is": "surface Mo bonded to 10 Mo, and to W and Cl of the species", "atoms_like_it_with_itself": 2, "bond_lengths_ang": {"Mo": "2.67 to 3.17", "species W": [2.49], "species Cl": [2.53]}, "height_over_the_clean_face's_outermost_heavy_atom_ang": 0.0, "binding_energy_eV": {"r²SCAN": 227.67, "RPBE": 227.67, "PBEsol": 227.67}, "shifts": [{"from": "the substrate's own line", "eV": {"r²SCAN": -0.23, "RPBE": -0.23, "PBEsol": -0.23}, "initial-state_part_in_r²SCAN_eV": -0.25, "final-state_part_in_r²SCAN_eV": 0.02}], "in_r²SCAN": {"bader_charge_without_and_with_the_hole_e": [0.18, -0.3], "correction_for_the_hole's_images_already_included_eV": 0.0}}, {"line": "Mo 3d5/2", "atom": "Mo7", "which_is": "surface Mo bonded to 10 Mo, and to Cl and W of the species", "atoms_like_it_with_itself": 1, "bond_lengths_ang": {"Mo": "2.62 to 3.18", "species Cl": [2.53], "species W": [3.16]}, "height_over_the_clean_face's_outermost_heavy_atom_ang": 0.1, "binding_energy_eV": {"r²SCAN": 227.86, "RPBE": 227.84, "PBEsol": 227.84}, "shifts": [{"from": "the substrate's own line", "eV": {"r²SCAN": -0.03, "RPBE": -0.06, "PBEsol": -0.05}, "initial-state_part_in_r²SCAN_eV": 0.11, "final-state_part_in_r²SCAN_eV": -0.14}], "in_r²SCAN": {"bader_charge_without_and_with_the_hole_e": [0.23, -0.22], "correction_for_the_hole's_images_already_included_eV": 0.0}}, {"line": "Mo 3d5/2", "atom": "Mo8", "which_is": "surface Mo bonded to 10 Mo, and to Cl of the species", "atoms_like_it_with_itself": 7, "bond_lengths_ang": {"Mo": "2.64 to 3.16", "species Cl": [2.79]}, "height_over_the_clean_face's_outermost_heavy_atom_ang": 0.0, "binding_energy_eV": {"r²SCAN": 227.71, "RPBE": 227.7, "PBEsol": 227.7}, "shifts": [{"from": "the substrate's own line", "eV": {"r²SCAN": -0.19, "RPBE": -0.2, "PBEsol": -0.19}, "initial-state_part_in_r²SCAN_eV": -0.05, "final-state_part_in_r²SCAN_eV": -0.14}], "in_r²SCAN": {"bader_charge_without_and_with_the_hole_e": [0.04, -0.38], "range_of_the_like_atoms'_initial-state_shifts_from_this_one_eV": [-0.06, 0.24], "correction_for_the_hole's_images_already_included_eV": 0.0}}], "agreement_of_the_functionals": {"shifts_whose_sign_they_agree_on": 7, "shifts_whose_sign_they_disagree_on": 0, "other_shifts_within_0.1_eV_of_zero_in_one_or_more": 1, "their_mean_span": "0.27 eV, or 9% of the shifts' mean size"}, "clean_face's_top_atoms'_binding_energies_in_r²SCAN_eV": ["Mo bonded to 10 Mo, 0.0 Å deep: 227.71", "Mo bonded to 14 Mo, 2.1 Å deep: 228.03"], "structure": {"about": "In Å, with z along the outward normal. The atoms with lines are numbered, and the rest of the species and the slab's nearest atoms follow.", "cell_ang": [[10.891, 0.0, 0.0], [-3.63, 10.268, 0.0], [0.0, 0.0, 20.0]], "atoms": ["W1 0.00 0.00 0.00", "Cl2 -4.87 0.35 -0.11", "Cl3 1.39 -2.16 0.11", "Cl4 -1.18 2.24 0.26", "Cl5 -1.97 -1.22 0.64", "Mo6 0.34 -1.36 -2.06", "Mo7 2.17 1.23 -1.94", "Mo8 1.29 -3.96 -2.02", "Cl 2.03 1.12 0.58", "Mo -0.61 1.26 -2.03", "Mo -6.11 1.28 -2.02", "Mo -2.32 -1.40 -1.90", "Mo -5.07 -1.37 -2.00", "Mo -3.35 1.22 -2.07", "Mo -1.52 3.80 -1.99", "Mo 0.34 -5.21 -4.18", "Mo -0.58 -2.65 -4.20", "Mo 1.23 -0.04 -4.19", "Mo 2.16 -2.64 -4.19", "Mo 4.00 -3.93 -2.06", "Mo 1.26 3.80 -2.10", "Mo 3.06 2.50 -4.21", "Mo 3.10 -1.43 -2.07", "Mo -1.50 -3.91 -2.09", "Mo 3.05 -5.20 -4.19", "Mo -1.48 -0.09 -4.19", "Mo 3.96 -0.07 -4.16", "Mo -0.59 -6.47 -2.06", "Mo 3.99 3.78 -2.06", "Mo 0.34 2.51 -4.21"]}, "run_times": ["the ground state of a slab in VASP, in PBEsol and then RPBE and then r²SCAN (70 atoms): 2,666 s on 16 vCPUs (AMD EPYC).", "a core hole of a slab in VASP, in PBEsol and then RPBE and then r²SCAN, 8 runs (70 atoms): 2,142 to 4,725 s each on 16 vCPUs (AMD EPYC, Intel Xeon)."]}